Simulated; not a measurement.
{"formula": "LuSi", "space_group": "Cmcm", "property": "relaxed structure and ground state", "method": {"name": "r²SCAN+D4", "program": "dft", "in_general": "The crystal is relaxed with density functional theory in a plane-wave PAW code, using r²SCAN+D4, with spin. That is r²SCAN, a meta-GGA functional, with the D4 correction for dispersion forces. DFT starts from a learned potential's guess (PET-MAD or PET-OMat) where that lies near the starting structure, and from the starting structure too where the guess goes far. A few collinear magnetic orders are tried wherever a moment survives, and the relaxation keeps the starting symmetry unless such an order lowers it. All this is at 0 K, for perfectly ordered crystals, without zero-point energy, spin–orbit coupling or a Hubbard U. D4 adds an attraction between pairs of atoms, whose strength goes by their elements, their numbers of neighbours and their estimated charges, and a term for triples. For many elements the pairs' strength can change abruptly with the number of neighbours, which put steps of up to 40 meV per atom in the energies of their measured crystals as we scaled the cells. Such steps turned up with Be, Na, Mg, K, Ca, Cr, Mn, Fe, Co, Ni, Rb, Sr, Tc, Ru, Pd, In, Sn, Cs, Ba, Eu, Re, Os, Tl and Pb, though seldom with some of them. Smaller ones, of up to about 7 meV per atom, also turned up with some of the other elements, most often Mo and W."}, "structure": {"cell": {"a": 4.123, "b": 10.203, "c": 3.741}, "sites": [["Lu", "4c", 0, 0.1404, 0.25], ["Si", "4c", 0, 0.4213, 0.25]], "relaxed_in": "r²SCAN+D4", "starting_structure": "a calculated one from the Materials Project", "before_relaxation": {"space_group": "Cmcm", "cell": {"a": 4.155, "b": 10.261, "c": 3.744}, "sites": [["Lu", "4c", 0, 0.1407, 0.25], ["Si", "4c", 0, 0.4216, 0.25]]}}, "values": {"volume_Å3_per_atom": 19.67, "density_g_per_cm3": 8.57, "formation_energy_eV_per_atom": -0.868, "band_gap_eV": 0.0, "magnetic_order": "none"}, "notes_on_the_results": {"notes": ["Relaxed LuSi: space group Cmcm, 4 atoms in the primitive cell, 19.67 Å³ per atom, 8.57 g/cm³", "Neighbours: Lu has 7 Si (4 at 2.85, 1 at 2.87 and 2 at 3.04 Å) and 6 Lu (2 at 3.42 and 4 at 3.57 Å). Si has 2 Si at 2.47 Å (99° apart) and 7 Lu (4 at 2.85, 1 at 2.87 and 2 at 3.04 Å).", "Formation energy: −0.868 eV per atom, from hcp Lu (space group P6_3/mmc, ferromagnetic in r²SCAN+D4, unlike the real metal; the moments lower it by about 25 meV per atom) and Si (space group Fd-3m).", "Magnetism: no moments. No lower state came from starting with parallel spins.", "Band gap (r²SCAN+D4): none, so it is a metal. The density of states at the Fermi level, averaged over about 0.1 eV, is 0.42 per eV per atom."]}, "run_times": {"this_calculation": ["r²SCAN+D4 single point, 4 runs (4 atoms): from 4 s (120 k-points, spin-polarised) to 7 s (400 k-points, spin-polarised, light settings) on 4 vCPUs (AMD EPYC), summing to 21 s.", "r²SCAN+D4 relaxation (4 atoms, 480 k-points, 6 steps): 8 s on 4 vCPUs (AMD EPYC).", "r²SCAN+D4 relaxation (4 atoms, 2,646 k-points, 5 steps): 17 s on 16 vCPUs (Intel Xeon).", "r²SCAN+D4 single point with band energies (4 atoms, 576 k-points, bands at 432 k-points): 14 s on 4 vCPUs (AMD EPYC).", "Together these used 7.4 vCPU-minutes."]}}